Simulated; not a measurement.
{"formula": "La3Pd2Ge7", "space_group": "P2/m", "property": "optical response and colour of a metal", "method": {"name": "r²SCAN", "program": "dft", "known_error": "In our tests on 21 metals, its reflectance near 633 nm missed the measured one by 4 percentage points in the median, but by 19 to 28 in copper, TiN and AuAl₂, and in an earlier test by 38 in VN."}, "notes": ["The spectrum is that of independent particles, without local fields or spin–orbit coupling. The free electrons' damping isn't calculated, but taken as 0.1 eV. The transitions between bands are smeared by 0.1 eV, and their lifetimes, which would smooth peaks and dips, are left out.", "A reflectance is a flat surface's at normal incidence, and the colour is that of its mirror reflection in daylight. They and ε are means over polarisations. The film is free-standing and has that mean ε, and the sunlight is AM1.5G. The sphere is far smaller than the wavelength, and a value for a range is a mean over photon energy.", "r²SCAN misplaces the f levels of La, so the transitions from or to them are unreliable.", "The lowest plasmon is taken as the first energy at which ε₁ rises through zero with an ε₂ under 2, or under 5 if that zero is sharp. The strongest peak of energy loss can lie far higher. Over 8 eV ε₁ often grazes zero, so the plasmon can be many eV wide, and another zero could have counted. Its energy hasn't been tested against measurement."], "values": {"unscreened_plasma_energy_of_free_electrons_eV": 3.37, "least_unscreened_plasma_energy_over_polarisations_eV": 2.55, "polarisation_of_plasmon_and_onset": "in the direction in which the crystal conducts best", "lowest_plasmon_eV": 14.14, "interband_onset_eV": null, "reflectance_percent": {"450 nm": 53, "550 nm": 57, "633 nm": 59, "650 nm": 60}, "permittivity_at_633_nm": {"ε1": -3.6, "ε2": 24}, "interband_ε2": {"0.5 eV": 69, "0.75 eV": 44, "1 eV": 39, "1.25 eV": 34, "1.5 eV": 31, "2 eV": 23, "3 eV": 15, "5 eV": 7.8}, "plasmonic_quality_−ε1/ε2_at_633_nm": 0.15, "colour_CIELAB": {"L*": 80, "a*": 1, "b*": 3, "C*": 4}, "sunlight_absorbed_by_an_opaque_piece_percent": 39, "daylight_through_a_10_nm_film_percent": 21, "width_of_hyperbolic_range_eV": 0.0, "absorption_of_a_small_sphere_in_water_um2_per_um3": {"400 to 700 nm": 15, "700 to 1350 nm": 4.3}, "mean_interband_ε2_from_800_to_2500_nm": 41}, "structure": {"cell": {"a": 4.415, "b": 4.395, "c": 13.401, "beta": 98.7}, "sites": [["La", "1a", 0, 0, 0], ["La", "2n", 0.3093, 0.5, 0.6348], ["Pd", "2m", 0.1184, 0, 0.2607], ["Ge", "1e", 0.5, 0.5, 0], ["Ge", "2m", 0.2267, 0, 0.4487], ["Ge", "2m", 0.4159, 0, 0.8286], ["Ge", "2n", 0.154, 0.5, 0.171]], "relaxed_in": "r²SCAN", "starting_structure": "a calculated one from the Alexandria database"}, "ground_state": {"method": "r²SCAN", "program": "dft", "energy_above_hull_meV_per_atom": 59, "magnetic_order": "none"}, "notes_on_the_results": {"notes": ["The free electrons' plasma energy is 3.37 eV (3.9 along a, 3.6 along b and 2.6 perpendicular to the ab plane). The plasmon is given for light polarised in the direction in which the crystal conducts best. With the transitions between bands, the lowest plasmon lies at 14.14 eV, where that polarisation's ε₁ rises through zero and ε₂, with the free electrons' part, is 0.60.", "For light polarised in the direction in which the crystal conducts best, the ε₂ of the transitions between bands is already over 1 at 0.3 eV, the lowest energy that is looked at, so no onset is given. A clear window, in which it stays under 1 just above the plasmon, is looked for only where the plasmon lies under 5 eV.", "At 633 nm, depending on the polarisation, the reflectance runs from 58 to 61%, a contrast of 3 points.", "The absorption of a small sphere of it in water has no strong, clear peak between 0.5 and 5 eV, but rises to 66 μm² per μm³ by 5 eV. The sphere's plasmon needs ε₁ near −3.5 and a small ε₂.", "From 0.38 eV to 1.84 eV, ε₁ is negative for one polarisation and positive for another. But to count as hyperbolic it has to be larger in size than ε₂ in both, and no such range is 0.05 eV wide. Within that stretch it comes nearest at 0.86 eV, where ε is −17 + 45i along b and 14 + 37i nearly perpendicular to the ab plane."]}, "run_times": {"this_property": ["r²SCAN single point with independent-particle optics (12 atoms, 270 k-points, 135-point k-mesh for the optics, 204 bands, k·p interpolation between the k-points): 69 s on 16 vCPUs (AMD EPYC)."]}}